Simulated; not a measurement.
{"formula": "La2Mn3Ge5", "space_group": "Ibam", "property": "electric field gradients and quadrupole couplings", "method": {"name": "r²SCAN", "program": "dft", "known_error": "In our tests on 74 crystals, none a known magnet or with a U, 83 quadrupole couplings lay typically 10% from the measured ones, but small ones can be far off, and in four salts with nearly degenerate d orbitals Fe's Mössbauer splittings were mostly 1.6 to 3 times too large."}, "notes": ["The gradients are for atoms at rest. Vzz is the tensor's principal value of largest size. A coupling is the size of eQVzz/h, for the isotope's tabulated quadrupole moment Q (Stone, IAEA, INDC(NDS)-0833, 2021). A site's number counts its element's sites in the structure's order.", "The remaining notes are on the crystal's structure and ground state.", "r²SCAN can give a metal moments that are too large, or that the real one lacks, and can choose the wrong order."], "caution": "Some of these results are doubtful; see the notes after them.", "values": {"sites": {"La": {"Vzz_1e21_V_per_m2": -3.03, "asymmetry": 0.23, "isotope": "139La", "quadrupole_coupling_size_MHz": 15.1, "highest_NQR_line_MHz": 3.22}, "Mn1": {"Vzz_1e21_V_per_m2": -1.27, "asymmetry": 0.79, "Vzz_axis": "at 28° to its shortest bond (to Ge)", "isotope": "55Mn", "quadrupole_coupling_size_MHz": 10.1, "highest_NQR_line_MHz": 2.77}, "Mn2": {"Vzz_1e21_V_per_m2": -2.58, "asymmetry": 0.56, "isotope": "55Mn", "quadrupole_coupling_size_MHz": 20.6, "highest_NQR_line_MHz": 5.86}, "Ge1": {"Vzz_1e21_V_per_m2": 7.83, "asymmetry": 0.69, "isotope": "73Ge", "quadrupole_coupling_size_MHz": 37.1, "highest_NQR_line_MHz": 5.94}, "Ge2": {"Vzz_1e21_V_per_m2": 12.6, "asymmetry": 0.3, "isotope": "73Ge", "quadrupole_coupling_size_MHz": 59.6, "highest_NQR_line_MHz": 9.86}, "Ge3": {"Vzz_1e21_V_per_m2": -10.2, "asymmetry": 0.73, "isotope": "73Ge", "quadrupole_coupling_size_MHz": 48.4, "highest_NQR_line_MHz": 7.71}}}, "structure": {"cell": {"a": 10.2, "b": 12.62, "c": 6.098}, "sites": [["La", "8j", 0.2368, 0.3694, 0], ["Mn", "4a", 0, 0, 0.25], ["Mn", "8j", 0.0907, 0.6392, 0], ["Ge", "4b", 0.5, 0, 0.25], ["Ge", "8g", 0, 0.2181, 0.25], ["Ge", "8j", 0.1674, 0.1013, 0]], "relaxed_in": "r²SCAN", "starting_structure": "a guess, made by putting other elements into a known structure and scaling its cell"}, "ground_state": {"method": "r²SCAN", "program": "dft", "energy_above_hull_meV_per_atom": 84, "magnetic_order": "antiferromagnetic", "kind_of_order_is_decided_in_this_method": false}, "notes_on_the_results": {"notes": ["By Löwdin's projections, Mn1's d orbitals hold 5.60 electrons, and dxy + dx²−y² − (dxz + dyz)/2 − dz² is −0.03, with z along the axis of Vzz; Mn2's d orbitals hold 5.69 electrons, and dxy + dx²−y² − (dxz + dyz)/2 − dz² is −0.07, with z along the axis of Vzz. These counts move charge from anions to cations, so they compare only between sites with like neighbours, and to about 0.03 electron. A positive imbalance makes Vzz more positive, but uneven p orbitals, which aren't counted, often outweigh it.", "At La, Ge1, Ge2 and Ge3, a coarser mesh of k-points may change the gradient by up to a quarter, or by 0.04 × 10²¹ V/m² where it is small.", "The gradients are those of the magnetic state, whose order, uneven filling of the orbitals or slight distortion can give a site a gradient or an asymmetry that the structure's symmetry forbids. Where it makes a site's atoms differ, the largest is given. Vzz runs from −2.58 to −2.36 at Mn2, from −3.03 to −2.52 at La, from +8.7 to +12.6 at Ge2 and from −10.2 to −9.0 at Ge3. An NQR line leaves out the hyperfine field of that order, which would split it.", "The remaining notes are on the crystal's structure and ground state.", "The magnetic order is undecided, since the lowest states are too close to rank with confidence.", "A non-collinear magnetic order, of which none was calculated, is likely to be lower.", "In its magnetic order, a distortion strains the crystal by up to 0.9% and shifts atoms by up to 0.09 Å, which is averaged out in the structure that is given."]}, "run_times": {"this_property": ["r²SCAN single point with electric field gradients, 2 runs (40 atoms, spin-polarised): 3.7 min (75 k-points) and 25 min (144 k-points) on 16 vCPUs.", "r²SCAN single point (40 atoms, 128 k-points, spin-polarised): 21 min on 16 vCPUs (Intel Xeon).", "Together these used 13 vCPU-hours."]}}